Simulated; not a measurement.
{"formula": "Ca3Zn2", "space_group": "P4_2/mnm", "property": "relaxed structure and formation energy", "method": {"name": "r²SCAN", "program": "dft", "known_error": "On alloys and other crystals with few anions or none in our tests, it missed measured formation enthalpies by 0.05 eV per atom and volumes by 1.5% on average. Its competing phases and elements may have used any of our builds. Put on one zero, their energies agreed within 0.13 meV per atom in nine of ten, but about one magnetic run in fifty ended in another state."}, "notes": ["A learned potential took the relaxation's first steps, and DFT finished it. No distortion of lower symmetry was looked for, except any that an order of spins or orbitals brings, so the crystal may be unstable against one.", "The hull is built from a list of measured and predicted phases of these elements, in the same method. Most of those were relaxed by a learned potential and then loosely by DFT, which in a few left the potential's cell as it was.", "The states at the Fermi level are averaged over about 0.1 eV.", "A label such as Ca1 counts that element's sites, in the structure's order.", "The formation energy is relative to fcc Ca and hcp Zn."], "structure": {"cell": {"a": 8.527, "c": 7.63}, "sites": [["Ca", "4d", 0, 0.5, 0.25], ["Ca", "4f", 0.1473, 0.1473, 0], ["Ca", "4g", 0.2958, 0.7042, 0], ["Zn", "8j", 0.3863, 0.3863, 0.1792]], "relaxed_in": "r²SCAN", "before_relaxation": {"source": "a guess, made by putting other elements into another crystal's structure, and relaxing or resizing it with learned potentials", "space_group": "P4_2/mnm", "cell": {"a": 8.449, "c": 7.693}, "sites": [["Ca", "4d", 0, 0.5, 0.25], ["Ca", "4f", 0.1467, 0.1467, 0], ["Ca", "4g", 0.2971, 0.7029, 0], ["Zn", "8j", 0.3829, 0.3829, 0.1792]]}}, "values": {"formation_energy_eV_per_atom": -0.195, "energy_above_hull_meV_per_atom": 8, "cohesive_energy_eV_per_atom": 2.03, "band_gap_eV": 0.0, "states_at_fermi_level_per_eV_per_atom": 0.52, "unenhanced_sommerfeld_coefficient_mJ_per_K2_per_mol_of_atoms": 1.22, "density_g_per_cm3": 3.01, "volume_Å3_per_atom": 27.74, "magnetic_order": "none", "dimensions_of_bonding": 3, "is_polar": false, "nearest_neighbours_Å": {"Zn–Zn": 2.74, "Ca–Zn": 3.13}, "neighbours": {"Ca1": "4 Zn at 3.48 Å and 10 Ca (4 at 3.61, 4 at 3.78 and 2 at 3.81 Å)", "Ca2": "6 Zn (2 at 3.19 and 4 at 3.32 Å) and 9 Ca at 3.55 to 3.98 Å", "Ca3": "6 Zn (4 at 3.13 and 2 at 3.29 Å) and 8 Ca (4 at 3.61, 2 at 3.88 and 2 at 3.98 Å)", "Zn": "2 Zn at 2.74 Å (90° apart) and 8 Ca at 3.13 to 3.48 Å"}, "lowest_mixture_of_other_formulas": [{"formula": "Ca5Zn3", "space_group": "I4/mcm", "share_of_atoms": 0.8, "formation_energy_eV_per_atom": -0.191, "structure_is_from": "the Materials Project"}, {"formula": "CaZn", "space_group": "Pnma", "share_of_atoms": 0.2, "formation_energy_eV_per_atom": -0.252, "structure_is_by_analogy": true}], "energy_above_that_mixture_meV_per_atom": 8}, "notes_on_the_results": {"notes": ["Another structure of this formula, one built by analogy with a form of Ca₃Hg₂, in space group P4/mbm, lies 4 meV per atom below the crystal, which counts as a tie, and its volume is about 4% larger.", "The relaxed crystal is itself among the listed phases, one built by analogy with a form of Ca₃Cd₂.", "No lower state came from starting with parallel or opposed spins. The relaxation ended with a net 0.13 μB in its cell of 20 atoms, which counts as only a trace, so the final run had no spin."]}, "run_times": {"relaxation_and_ground_state": ["The learned potential PET-MAD, first guess at the structure, which DFT may not use (20 atoms): 13 s on 4 vCPUs (AMD EPYC).", "r²SCAN single point, 7 runs (20 atoms): from 23 s (54 k-points, light settings) to 4.5 min (54 k-points, spin-polarised, light settings) on 4 vCPUs (Intel Xeon), summing to 11 min.", "r²SCAN single point, 4 runs: from 12 s (20 atoms, 160 k-points) to 64 s (40 atoms, 3×3×3 k-mesh, spin-polarised, light settings) on 16 vCPUs, summing to 2.3 min.", "r²SCAN relaxation, 2 runs (20 atoms, 5×5×5 k-mesh, spin-polarised, 5 steps): 89 s to 4.5 min each on 16 vCPUs (Intel Xeon).", "r²SCAN single point with band energies (20 atoms, 5×5×5 k-mesh, bands at 54 k-points): 30 s on 16 vCPUs (Intel Xeon).", "Together these used 3.1 vCPU-hours."]}}